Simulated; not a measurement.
{"formula": "K2LiRhCl6", "space_group": "P-3m1", "property": "spin–orbit splittings at the band edges", "method": {"name": "r²SCAN with spin–orbit coupling", "program": "our DFT code", "known_error": "In our tests on 11 semiconductors with no atom heavier than tellurium, r²SCAN's split-off energies were typically 5% under the measured ones (in Carrier and Wei, arXiv:cond-mat/0403409), while its gaps are usually too narrow, and its spin splittings have had only one test against measurement (Sakano et al., arXiv:1205.3005)."}, "notes": ["The bands, and so the gap, were made self-consistent with spin–orbit coupling, with no atom moved.", "The crystal has an inversion, which with time reversal keeps every level twofold, so no band's spins are split.", "The remaining notes are on the crystal's structure and ground state.", "In our tests on compounds of Rh, Ir, Pd, Pt or Au with oxygen or a halogen, the gap in r²SCAN+rVV10 was typically 30 to 50% narrower than HSE06's, which may itself be too wide."], "structure": {"cell": {"a": 6.775, "c": 5.941}, "sites": [["K", "2d", "1/3", "2/3", 0.289], ["Li", "1a", 0, 0, 0], ["Rh", "1b", 0, 0, 0.5], ["Cl", "6i", 0.1626, 0.8374, 0.7311]], "relaxed_in": "r²SCAN+rVV10", "starting_structure": "a calculated one, made by putting other elements into a structure from the Materials Project or the Crystallography Open Database and relaxing it with the learned potential PET-OMat"}, "values": {"r²SCAN_gap_without_the_coupling_eV": 1.96, "r²SCAN_gap_with_the_coupling_eV": 1.94, "valence_top_at": "M", "conduction_bottom_at": "L", "valence_spin_splitting_meV": 0, "valence_spin_splitting_coefficient_α_eV_Å": 0, "conduction_spin_splitting_meV": 0, "conduction_spin_splitting_coefficient_α_eV_Å": 0}, "ground_state": {"method": "r²SCAN+rVV10", "program": "our DFT code", "energy_above_hull_meV_per_atom": 0, "magnetic_order": "none"}, "repeats": [{"of": "a study of the band edges with spin–orbit coupling", "report": ["VASP calculated the crystal again in r²SCAN with spin–orbit coupling, self-consistently and with no atom moved. VASP's levels were taken at the k-points of our DFT code's edges. The bands without the coupling are our DFT code's.", "Band gap with the coupling: 1.94 eV, indirect, from M to L. At the conduction edge's k-point the direct gap is only 37 meV wider.", "Without the coupling, neither edge is a threefold level that lies clear of the other bands, so no split-off energy is given.", "The crystal has an inversion, which with time reversal keeps every level twofold, so no band's spins are split."]}], "notes_on_the_results": {"notes": ["Without the coupling, neither edge is a threefold level that lies clear of the other bands, so no split-off energy is given."]}, "run_times": {"this_property": ["Our DFT code, r²SCAN single point, 2 runs (10 atoms): 6 s (48 k-points) and 9 s (180 k-points) on 4 vCPUs (AMD EPYC).", "Our DFT code, r²SCAN single point with band energies, 3 runs (10 atoms, 48 k-points): from 7 s (bands at 15 k-points) to 10 s (bands at 53 k-points) on 4 vCPUs (AMD EPYC), summing to 25 s.", "Our DFT code, r²SCAN+SOC single point with band energies (10 atoms, 48 k-points, with a search for the band edges over many further k-points): 8 s on 16 vCPUs (AMD EPYC).", "Together these used 4.8 vCPU-minutes."]}}